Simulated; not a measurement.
{"material": "amorphous Al₀.₉Y₀.₁O₁.₅ on monolayer MoS₂", "family": "amorphous insulators on monolayer channels", "design": {"channel": "MoS2", "host": "Al", "guest": "Y", "share": 0.1, "nitrogen": 0}, "what": "one periodic stack of amorphous Al₀.₉Y₀.₁O₁.₅ and monolayer MoS₂, with two interfaces", "formula": "Al47Mo12Y5H8O82S24", "method": "A stack is periodic, with one perfect trigonal prismatic sheet of 12 formula units between the two faces of a film of the insulator. The film was melted and quenched alone by the learned potential PET-MAD, with every mass set to 25 u, and four hydrogens on each face, which extra anions balance (two H₂O in an oxide). Restraints kept it within 21 Å, the anions apart, and each hydrogen on an anion near its face. That potential, with D3's dispersion, laid the sheet on the film and set the stack's height. Then r²SCAN+rVV10 relaxed its atoms for up to about eight steps at Γ, and r²SCAN at one other k-point lined up the sheet and the film's middle by the potentials at their atoms. The insulator's edges are medians over 6 cells of the glass alone, which PET-MAD quenched and r²SCAN relaxed. They are from PBE0 with 1/ε∞ of exact exchange, in one snapshot of PET-MAD's zero-point and 300 K vibrations. The sheet is cut from the 2H crystal, as r²SCAN+rVV10 relaxes that. Its edges are the free sheet's in HSE06, each moved as spin–orbit coupling moves r²SCAN's. The code is our DFT code, but for the crystal, the spin–orbit shifts and the glass's ε∞, which are VASP's.", "check_against_measurements": {"summary": "This method failed its check, against 20 barriers for holes by photoemission on MoS₂ and WS₂ of one or more layers. A change of insulator was 1.31 eV off (root mean square), where 0.5 was allowed and predicting no change gives 1.28. The values were 1.0 eV off, and the worst, one each of TiO₂ and ZnO, 2.5 eV. Three changes of channel on silica were 0.95 eV off, against 0.57. Six conduction edges by internal photoemission were from 0.4 eV too low to 1.4 eV too high. These figures are from before hydrogen was tethered to the anions in the melt. The channel's gap, which the barrier for electrons subtracts, is unchecked, as are the density, the permittivity and the bonds.", "properties": {}}, "caveats": ["The barriers rest on the dipoles of the film's faces, which the potential and the assumed amount of hydrogen set, and the standard errors leave that out. The potential feels no long-range field, and nothing keeps a film unpolarised. So a stack's barriers are for the film's middle, between faces whose own can differ by 2 eV. An insulator that is grown on a sheet may meet it quite differently, and its screening of the sheet's gap isn't included.", "A stack has a gap if r²SCAN gives it over 0.3 eV at its one k-point. The others are averaged in, and the mean is unsound if they are the majority.", "By our own rule, a cell is partly crystallised if its cations' strongest Bragg peak is over half a perfect crystal's. Glassy ones have 0.15 to 0.4 of it, and some lie between.", "The hybrid's gaps of these glasses can miss those of real films by about 2 eV either way. Silica's is 9.9 eV against a measured 8.9 (Afanas'ev and Stesmans, 2000).", "The quick quench leaves defects in some films, such as molecules of water, or silicon with under four anions."], "against_photoemission": "This very pair wasn't compared. In the check's Al₂O₃ on monolayer MoS₂, the insulator's conduction edge over the channel's valence edge is 0.31 eV above one group's measured value, and the barrier for holes is 0.61 eV below one group's measured value. In the check's Al₂O₃ on multilayer MoS₂, the barrier for holes is within 0.1 eV of the median of 2 series of measurements (whose values span 0.0 eV). This design may miss by another amount.", "this_stack": {"electron_barrier_ev": 1.824, "hole_barrier_ev": 3.137, "r2scan_gap_at_one_k_point_ev": 2.133}, "mean_of_all_stacks": {"electron_barrier_ev": 2.237, "hole_barrier_ev": 2.722, "percent_with_a_gap": 100.0}, "partly_crystallised": false, "strongest_bragg_peak_of_the_cations": 0.21, "closest_pair_across_without_hydrogen": {"atoms": "S–O", "angstrom": 2.96}, "hydrogens_on_no_anion": 0, "oxygens_with_two_or_more_hydrogens": 1, "quench_ps": 14.4, "structure_from_learned_potential": {"lattice_angstrom": [[11.0, 0.0, 0.0], [-5.5, 9.526, 0.0], [0.0, 0.0, 26.599]], "sites_fractional": [["Mo", 0.1561, 0.6601, 0.0572], ["S", 0.8233, 0.327, 0.9987], ["S", 0.8211, 0.3246, 0.1154], ["Mo", 0.3235, 0.9945, 0.0566], ["S", 0.9892, 0.6583, 0.9995], ["S", 0.9902, 0.6605, 0.116], ["Mo", 0.1564, 0.16, 0.057], ["S", 0.8235, 0.8268, 0.9988], ["S", 0.8231, 0.8275, 0.1154], ["Mo", 0.3235, 0.4933, 0.0572], ["S", 0.9901, 0.16, 0.9988], ["S", 0.9896, 0.1595, 0.1156], ["Mo", 0.4901, 0.8269, 0.0569], ["S", 0.1564, 0.4933, 0.9989], ["S", 0.1565, 0.4939, 0.1156], ["Mo", 0.4896, 0.3267, 0.057], ["S", 0.1563, 0.9939, 0.9985], ["S", 0.1573, 0.9943, 0.1153], ["Mo", 0.6567, 0.6607, 0.0571], ["S", 0.3228, 0.3265, 0.9986], ["S", 0.3226, 0.3265, 0.1154], ["Mo", 0.8233, 0.9934, 0.0569], ["S", 0.49, 0.6599, 0.9987], ["S", 0.49, 0.6606, 0.1155], ["Mo", 0.6559, 0.1595, 0.0566], ["S", 0.3227, 0.8267, 0.9984], ["S", 0.3233, 0.8286, 0.1147], ["Mo", 0.8231, 0.4927, 0.0576], ["S", 0.4901, 0.1606, 0.9981], ["S", 0.4901, 0.1603, 0.1151], ["Mo", 0.9899, 0.8265, 0.0572], ["S", 0.6574, 0.4941, 0.9989], ["S", 0.6566, 0.4944, 0.1153], ["Mo", 0.9891, 0.3258, 0.0573], ["S", 0.6569, 0.9933, 0.9984], ["S", 0.6565, 0.9939, 0.1152], ["O", 0.1319, 0.3135, 0.5043], ["Al", 0.0844, 0.4178, 0.2554], ["O", 0.5948, 0.2567, 0.6643], ["O", 0.3093, 0.7803, 0.629], ["O", 0.0746, 0.5038, 0.6521], ["Y", 0.5875, 0.805, 0.6682], ["O", 0.754, 0.1704, 0.3806], ["O", 0.1798, 0.1603, 0.7359], ["Al", 0.6479, 0.3205, 0.7295], ["O", 0.8183, 0.3558, 0.6108], ["Al", 0.3148, 0.5348, 0.7634], ["O", 0.9022, 0.5498, 0.3066], ["O", 0.6715, 0.717, 0.8082], ["Y", 0.005, 0.3529, 0.7195], ["O", 0.1536, 0.5819, 0.4639], ["Al", 0.2333, 0.5923, 0.6231], ["Al", 0.765, 0.6674, 0.4152], ["Al", 0.1349, 0.682, 0.7732], ["O", 0.0367, 0.7795, 0.901], ["O", 0.8935, 0.3071, 0.5035], ["O", 0.2203, 0.9715, 0.4295], ["O", 0.5798, 0.9465, 0.8231], ["O", 0.4403, 0.5997, 0.3826], ["O", 0.2141, 0.4251, 0.4122], ["Al", 0.8549, 0.6068, 0.7468], ["O", 0.4782, 0.207, 0.4741], ["O", 0.0391, 0.2016, 0.661], ["O", 0.4134, 0.9129, 0.7233], ["O", 0.1348, 0.8584, 0.5651], ["O", 0.2262, 0.5405, 0.5596], ["Al", 0.3396, 0.6417, 0.2566], ["Al", 0.2081, 0.2717, 0.6844], ["Al", 0.3053, 0.8848, 0.4009], ["Y", 0.9496, 0.9791, 0.7539], ["O", 0.8554, 0.5742, 0.4078], ["Al", 0.4452, 0.8909, 0.5865], ["O", 0.3974, 0.7932, 0.2246], ["O", 0.4461, 0.2181, 0.7363], ["Al", 0.4113, 0.6076, 0.5496], ["O", 0.9607, 0.3165, 0.3049], ["Al", 0.0662, 0.5947, 0.3353], ["O", 0.8318, 0.8993, 0.644], ["O", 0.1523, 0.7349, 0.3781], ["Al", 0.392, 0.4331, 0.2613], ["O", 0.9456, 0.4105, 0.2217], ["O", 0.5077, 0.5153, 0.5599], ["O", 0.4275, 0.9448, 0.5247], ["Al", 0.5707, 0.5639, 0.7745], ["Al", 0.6695, 0.5747, 0.5267], ["Al", 0.9395, 0.2926, 0.3714], ["Al", 0.3402, 0.4121, 0.3756], ["O", 0.8745, 0.8454, 0.4269], ["O", 0.4388, 0.0653, 0.3787], ["Al", 0.6164, 0.3834, 0.4586], ["Al", 0.9467, 0.0638, 0.62], ["O", 0.6816, 0.8544, 0.3466], ["Al", 0.8468, 0.381, 0.2755], ["O", 0.2262, 0.8243, 0.8159], ["Y", 0.7839, 0.9857, 0.4058], ["O", 0.307, 0.2641, 0.4161], ["O", 0.3942, 0.5916, 0.6294], ["O", 0.3709, 0.3195, 0.6519], ["Al", 0.921, 0.5112, 0.6464], ["O", 0.4327, 0.6536, 0.4848], ["Al", 0.6169, 0.1959, 0.3629], ["Al", 0.7515, 0.4828, 0.3505], ["O", 0.678, 0.9828, 0.4792], ["O", 0.991, 0.1822, 0.4017], ["Al", 0.482, 0.4946, 0.6279], ["Al", 0.0443, 0.9031, 0.455], ["Al", 0.4141, 0.1845, 0.6673], ["O", 0.6887, 0.3128, 0.3102], ["Al", 0.4875, 0.1271, 0.531], ["Al", 0.9827, 0.7079, 0.5473], ["O", 0.1502, 0.5321, 0.7735], ["O", 0.9979, 0.4688, 0.3853], ["O", 0.0765, 0.0708, 0.4774], ["Al", 0.3283, 0.2433, 0.7752], ["O", 0.9141, 0.1603, 0.7686], ["O", 0.6218, 0.3413, 0.3955], ["Al", 0.4967, 0.8451, 0.4906], ["O", 0.0416, 0.9434, 0.8149], ["O", 0.2665, 0.0105, 0.6595], ["Al", 0.8258, 0.7326, 0.6514], ["Al", 0.6918, 0.1857, 0.6359], ["O", 0.3362, 0.349, 0.3175], ["O", 0.7918, 0.1781, 0.6854], ["Al", 0.0301, 0.6178, 0.4318], ["Al", 0.1421, 0.253, 0.4412], ["O", 0.3982, 0.6755, 0.8124], ["O", 0.2327, 0.425, 0.7102], ["Al", 0.3623, 0.1424, 0.4213], ["O", 0.3931, 0.4242, 0.787], ["O", 0.9793, 0.5403, 0.5425], ["Al", 0.2704, 0.8571, 0.6832], ["O", 0.2518, 0.4558, 0.2336], ["O", 0.4793, 0.6213, 0.2797], ["Al", 0.7766, 0.1263, 0.5202], ["O", 0.6319, 0.5551, 0.4595], ["O", 0.869, 0.7547, 0.7165], ["O", 0.3932, 0.1382, 0.5808], ["Al", 0.0611, 0.1475, 0.5324], ["O", 0.5149, 0.7919, 0.5608], ["O", 0.3985, 0.8137, 0.4297], ["Al", 0.5747, 0.679, 0.337], ["O", 0.9668, 0.6487, 0.7983], ["Al", 0.3186, 0.6101, 0.4321], ["O", 0.8915, 0.099, 0.56], ["O", 0.493, 0.3878, 0.2267], ["O", 0.9496, 0.8681, 0.3101], ["Al", 0.7434, 0.1017, 0.7464], ["O", 0.1799, 0.5875, 0.2911], ["O", 0.5812, 0.0006, 0.6266], ["O", 0.1216, 0.7332, 0.7127], ["O", 0.8239, 0.7162, 0.543], ["O", 0.1056, 0.0889, 0.5873], ["O", 0.6418, 0.623, 0.6511], ["O", 0.915, 0.6553, 0.6227], ["O", 0.6846, 0.9194, 0.739], ["O", 0.0241, 0.742, 0.476], ["O", 0.6932, 0.4229, 0.5193], ["O", 0.6813, 0.601, 0.3537], ["O", 0.6587, 0.1937, 0.7678], ["O", 0.3137, 0.1304, 0.8243], ["Y", 0.4293, 0.0195, 0.7906], ["Al", 0.2161, 0.014, 0.5942], ["O", 0.668, 0.4838, 0.7568], ["O", 0.6637, 0.1795, 0.5489], ["Al", 0.0828, 0.4598, 0.5145], ["O", 0.4934, 0.6519, 0.7352], ["O", 0.8494, 0.4621, 0.7099], ["Al", 0.5766, 0.7976, 0.789], ["Al", 0.8136, 0.3782, 0.5456], ["Al", 0.0598, 0.806, 0.8375], ["H", 0.3355, 0.8237, 0.212], ["H", 0.9218, 0.7788, 0.2946], ["H", 0.5323, 0.4291, 0.1948], ["H", 0.8622, 0.8681, 0.3152], ["H", 0.3476, 0.6964, 0.8372], ["H", 0.969, 0.7987, 0.9162], ["H", 0.6234, 0.9706, 0.8557], ["H", 0.2106, 0.0634, 0.8287]]}, "structure_after_r2scan": {"lattice_angstrom": [[11.0, 0.0, 0.0], [-5.5, 9.526, 0.0], [0.0, 0.0, 26.599]], "sites_fractional": [["Mo", 0.1179, 0.6371, 0.057], ["S", 0.7854, 0.3042, 0.9982], ["S", 0.7841, 0.3028, 0.1158], ["Mo", 0.2848, 0.9711, 0.0566], ["S", 0.9508, 0.6355, 0.9987], ["S", 0.9518, 0.6371, 0.116], ["Mo", 0.1183, 0.1377, 0.0572], ["S", 0.7857, 0.8045, 0.998], ["S", 0.785, 0.804, 0.1155], ["Mo", 0.2852, 0.4708, 0.0568], ["S", 0.9519, 0.1378, 0.9984], ["S", 0.9515, 0.1375, 0.1159], ["Mo", 0.4516, 0.804, 0.0568], ["S", 0.118, 0.4705, 0.9982], ["S", 0.119, 0.4709, 0.1155], ["Mo", 0.4512, 0.3037, 0.0566], ["S", 0.1182, 0.9716, 0.9984], ["S", 0.1184, 0.9706, 0.1156], ["Mo", 0.6184, 0.638, 0.0566], ["S", 0.2845, 0.3037, 0.9981], ["S", 0.2853, 0.3044, 0.1156], ["Mo", 0.7852, 0.9709, 0.0569], ["S", 0.4515, 0.6376, 0.998], ["S", 0.4518, 0.6375, 0.1156], ["Mo", 0.6182, 0.1373, 0.0566], ["S", 0.2844, 0.8038, 0.998], ["S", 0.2847, 0.8046, 0.1152], ["Mo", 0.7854, 0.4702, 0.0572], ["S", 0.4515, 0.1374, 0.9978], ["S", 0.4516, 0.1375, 0.1154], ["Mo", 0.9518, 0.8036, 0.0569], ["S", 0.6189, 0.4708, 0.9981], ["S", 0.6184, 0.4712, 0.1147], ["Mo", 0.9515, 0.3041, 0.0572], ["S", 0.6184, 0.9705, 0.998], ["S", 0.6182, 0.9708, 0.1155], ["O", 0.1475, 0.3213, 0.5047], ["Al", 0.0937, 0.4245, 0.2542], ["O", 0.5985, 0.2619, 0.6686], ["O", 0.3272, 0.7875, 0.6318], ["O", 0.0791, 0.5011, 0.6518], ["Y", 0.5995, 0.807, 0.6636], ["O", 0.7642, 0.1741, 0.3796], ["O", 0.1918, 0.1685, 0.7379], ["Al", 0.6598, 0.3306, 0.7326], ["O", 0.8162, 0.3524, 0.6101], ["Al", 0.3225, 0.5435, 0.7634], ["O", 0.9126, 0.5537, 0.306], ["O", 0.6809, 0.7276, 0.8064], ["Y", 0.009, 0.3566, 0.7232], ["O", 0.1634, 0.5879, 0.4641], ["Al", 0.241, 0.5962, 0.6246], ["Al", 0.7753, 0.6739, 0.4139], ["Al", 0.147, 0.6895, 0.775], ["O", 0.0427, 0.7825, 0.9008], ["O", 0.9084, 0.3117, 0.5035], ["O", 0.2287, 0.975, 0.4283], ["O", 0.6105, 0.9684, 0.8171], ["O", 0.4495, 0.6058, 0.3821], ["O", 0.2243, 0.4316, 0.4129], ["Al", 0.8654, 0.6161, 0.7464], ["O", 0.4838, 0.2111, 0.4718], ["O", 0.0402, 0.1932, 0.6646], ["O", 0.4294, 0.9427, 0.7253], ["O", 0.1422, 0.8591, 0.5687], ["O", 0.2345, 0.5494, 0.5602], ["Al", 0.3491, 0.6488, 0.2558], ["Al", 0.2126, 0.2758, 0.6858], ["Al", 0.3161, 0.8897, 0.4003], ["Y", 0.9581, 0.9879, 0.7532], ["O", 0.8694, 0.5853, 0.4063], ["Al", 0.4569, 0.8985, 0.5865], ["O", 0.4123, 0.8053, 0.2266], ["O", 0.4563, 0.2306, 0.7424], ["Al", 0.4191, 0.6114, 0.5509], ["O", 0.9724, 0.3238, 0.3044], ["Al", 0.0757, 0.5987, 0.3353], ["O", 0.8374, 0.8982, 0.6404], ["O", 0.1636, 0.7388, 0.3781], ["Al", 0.398, 0.4386, 0.2604], ["O", 0.9532, 0.4143, 0.2207], ["O", 0.5167, 0.5189, 0.5597], ["O", 0.4368, 0.9448, 0.5238], ["Al", 0.5794, 0.5725, 0.7742], ["Al", 0.6792, 0.5806, 0.526], ["Al", 0.9497, 0.2975, 0.371], ["Al", 0.3476, 0.4182, 0.375], ["O", 0.8855, 0.8515, 0.4266], ["O", 0.4484, 0.0703, 0.3776], ["Al", 0.6217, 0.3878, 0.4579], ["Al", 0.9562, 0.0651, 0.619], ["O", 0.6946, 0.8566, 0.3466], ["Al", 0.8558, 0.3852, 0.2747], ["O", 0.2366, 0.8341, 0.8171], ["Y", 0.7951, 0.991, 0.4052], ["O", 0.3152, 0.2691, 0.4144], ["O", 0.3999, 0.589, 0.6292], ["O", 0.3764, 0.3213, 0.6541], ["Al", 0.9254, 0.5082, 0.6455], ["O", 0.441, 0.6584, 0.4859], ["Al", 0.6271, 0.2008, 0.3622], ["Al", 0.7635, 0.488, 0.3501], ["O", 0.6902, 0.9823, 0.4792], ["O", 0.002, 0.1886, 0.4018], ["Al", 0.4898, 0.4939, 0.6277], ["Al", 0.054, 0.9079, 0.4551], ["Al", 0.4187, 0.19, 0.6759], ["O", 0.6986, 0.3172, 0.3096], ["Al", 0.4948, 0.128, 0.5275], ["Al", 0.9916, 0.7106, 0.5481], ["O", 0.1574, 0.5364, 0.7766], ["O", 0.0064, 0.473, 0.3852], ["O", 0.0885, 0.0769, 0.4773], ["Al", 0.3346, 0.2543, 0.7794], ["O", 0.9184, 0.1624, 0.7717], ["O", 0.6378, 0.3478, 0.3956], ["Al", 0.508, 0.8484, 0.4904], ["O", 0.048, 0.9501, 0.8145], ["O", 0.2785, 0.0194, 0.6601], ["Al", 0.8346, 0.7342, 0.6499], ["Al", 0.6971, 0.1914, 0.6414], ["O", 0.3389, 0.3558, 0.3166], ["O", 0.7974, 0.1898, 0.6909], ["Al", 0.0403, 0.6237, 0.4321], ["Al", 0.1531, 0.2596, 0.4414], ["O", 0.4096, 0.6972, 0.8087], ["O", 0.2367, 0.429, 0.7114], ["Al", 0.3687, 0.1462, 0.4193], ["O", 0.4012, 0.4364, 0.7893], ["O", 0.9843, 0.5412, 0.543], ["Al", 0.287, 0.8689, 0.6846], ["O", 0.2611, 0.4645, 0.2318], ["O", 0.4879, 0.6266, 0.279], ["Al", 0.7886, 0.13, 0.5189], ["O", 0.6421, 0.5619, 0.4585], ["O", 0.882, 0.7629, 0.7148], ["O", 0.4, 0.1381, 0.5764], ["Al", 0.0752, 0.1551, 0.5326], ["O", 0.5261, 0.7955, 0.5635], ["O", 0.4097, 0.8188, 0.4293], ["Al", 0.584, 0.6823, 0.3363], ["O", 0.978, 0.6584, 0.7977], ["Al", 0.3283, 0.6161, 0.4324], ["O", 0.9044, 0.105, 0.5595], ["O", 0.4974, 0.3888, 0.2273], ["O", 0.9601, 0.8641, 0.3113], ["Al", 0.745, 0.1041, 0.751], ["O", 0.1887, 0.5938, 0.29], ["O", 0.5954, 0.0121, 0.6252], ["O", 0.1427, 0.7388, 0.7137], ["O", 0.8336, 0.7204, 0.5434], ["O", 0.1179, 0.0958, 0.5877], ["O", 0.6501, 0.623, 0.6509], ["O", 0.9217, 0.6537, 0.6228], ["O", 0.6941, 0.9253, 0.7341], ["O", 0.0353, 0.748, 0.4769], ["O", 0.7015, 0.4284, 0.518], ["O", 0.6889, 0.6028, 0.3528], ["O", 0.67, 0.2072, 0.7724], ["O", 0.319, 0.1416, 0.8287], ["Y", 0.4401, 0.0349, 0.7947], ["Al", 0.2285, 0.0202, 0.5943], ["O", 0.6792, 0.4943, 0.7578], ["O", 0.6721, 0.1846, 0.5408], ["Al", 0.0924, 0.4656, 0.5149], ["O", 0.5007, 0.6571, 0.7336], ["O", 0.8579, 0.4688, 0.7104], ["Al", 0.5886, 0.808, 0.7847], ["Al", 0.8181, 0.377, 0.544], ["Al", 0.0686, 0.8149, 0.8376], ["H", 0.3563, 0.8375, 0.2101], ["H", 0.9339, 0.7774, 0.2939], ["H", 0.5388, 0.4247, 0.195], ["H", 0.8726, 0.865, 0.3145], ["H", 0.3628, 0.7156, 0.8356], ["H", 0.973, 0.7988, 0.9158], ["H", 0.6634, 0.9976, 0.8479], ["H", 0.2164, 0.0741, 0.8326]]}, "definitions": "The barrier for holes is the channel's valence edge less the insulator's, and that for electrons is the insulator's conduction edge less the channel's. By our own rule, the glass's valence edge passes over one filled level for every 20 anions, which in oxides usually puts it 0.2 to 0.7 eV under the highest, and with nitrogen can put it further. Its conduction edge passes over up to as many empty levels that are spread over fewer than ten atoms.", "run_times": ["r²SCAN and HSE06 on the channel in our DFT code, 2 runs (3 to 12 atoms): 8 to 30 s each on 16 vCPUs (AMD EPYC, Intel Xeon).", "melt, quench and vibrations of the glass with PET-MAD, 6 runs (120 atoms): 1,290 to 1,602 s each on 4 vCPUs (Intel Xeon).", "r²SCAN relaxation of the glass in our DFT code, 6 runs (120 atoms): 128 to 296 s each on 16 vCPUs (AMD EPYC, Intel Xeon).", "levels of the glass in our DFT code, once with HSE06 and twice with dielectric-dependent PBE0, 6 runs (120 atoms): 147 to 430 s each on 16 vCPUs (AMD EPYC, Intel Xeon).", "melt and quench of the film with PET-MAD, 16 runs (142 atoms): 984 to 2,576 s each on 4 vCPUs (AMD EPYC, Intel Xeon).", "relaxation of the sheet on the film with PET-MAD and D3, 16 runs (178 atoms): 460 to 798 s each on 4 vCPUs (AMD EPYC, Intel Xeon).", "r²SCAN+rVV10 relaxation of the stack in our DFT code, 16 runs (178 atoms): 43 to 178 s each on 16 vCPUs (AMD EPYC, Intel Xeon)."]}